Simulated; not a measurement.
{"formula": "AgI", "space_group": "F-43m", "property": "the electronic permittivity and Born charges in a chosen functional, on the same structure", "method": {"name": "the electrons' response, starting from the crystal as relaxed in r²SCAN+rVV10", "program": "our DFT code", "settings": {"functional": "r2scan"}, "run_in": "r²SCAN", "as_run": ["Our DFT code calculated the response to a field by perturbation theory in r²SCAN, on the structure from r²SCAN+rVV10."], "by_quantity": ["birefringence: r²SCAN, on the structure from r²SCAN+rVV10, of the electrons alone, at long wavelengths; in size", "electronic permittivity: r²SCAN, on the structure from r²SCAN+rVV10", "refractive index: r²SCAN, on the structure from r²SCAN+rVV10, of the electrons alone, at long wavelengths"], "in_general": "Perturbation theory in the chosen functional, with no U, gives the electrons' response to a uniform field, with local fields and exchange and correlation. The structure and magnetic order stay the ground state's, so a difference between functionals is the electrons' alone. Against about 20 crystals' measurements, the mean permittivity in PBEsol was typically 10% high, in r²SCAN 4% high and in HSE06 2% off, more at narrow gaps. Our DFT code, or in a repeat VASP, gives the permittivity and the Born charges, and our own scripts impose the crystal's symmetry and the charges' sum rule, and take square roots for the indices."}, "notes": ["Our DFT code calculated the response to a field by perturbation theory in r²SCAN, on the structure from r²SCAN+rVV10."], "structure": {"cell": {"a": 6.518}, "sites": [["Ag", "4a", 0, 0, 0], ["I", "4c", 0.25, 0.25, 0.25]], "relaxed_in": "r²SCAN+rVV10", "starting_structure": "a measured one from the Crystallography Open Database"}, "values": {"electronic_permittivity_in_r²SCAN": 4.71, "refractive_index_in_r²SCAN": 2.171, "birefringence_in_r²SCAN": 0}, "notes_on_the_results": {"notes": ["Electronic permittivity ε∞, with the ions held: 4.71. Well below the gap and above the vibrations, the mean gives a refractive index of 2.171.", "Born charges in e, as means over directions: Ag +1.20, I −1.20."]}, "run_times": {"this_calculation": ["Our DFT code, r²SCAN single point (2 atoms, 6×6×6 k-mesh): 1 s on 4 vCPUs (AMD EPYC).", "Our DFT code, r²SCAN DFPT permittivity and Born charges with their ground state (2 atoms, 6×6×6 k-mesh, 6×6×6 k-mesh for the field's response in a reduced basis): 17 s on 4 vCPUs (AMD EPYC).", "Together these used 72 vCPU-seconds."]}}